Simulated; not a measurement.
{"formula": "Ag6Au5", "space_group": "C2/m", "property": "Bader charges", "method": {"name": "r²SCAN, with Bader's analysis of the density", "program": "our DFT code", "known_error": "In our tests on over 100 crystals, our DFT code's and VASP's mean charges of an element differed by 0.01 e in the median, and by about 0.3 e at most, in perchlorates, where our DFT code's match a calculation with all the electrons."}, "notes": ["Sites are numbered by element in the order of the structure's list, and are given only where an element's atoms differ by 0.05 e or more.", "A Bader charge is not an oxidation state: in a salt it's usually smaller, and in an alloy it also counts how the atoms share the space.", "Our own script averages the atoms' charges, and gives any maximum of the density on a bond between two like atoms of a non-metal or metalloid to those atoms.", "Electrons between the atoms, as in an electride, count as an atom's unless the density has a maximum there.", "The values leave out spin–orbit coupling."], "values": {"mean_charges_e": {"Ag": 0.18, "Au": -0.21}, "charges_of_unlike_sites_e": {"Au1": -0.18, "Au2": -0.26, "Au3": -0.18}, "mean_basin_volumes_Å3": {"Ag": 17.0, "Au": 19.3}}, "structure": {"cell": {"a": 8.295, "b": 10.847, "c": 4.809, "beta": 113.34}, "sites": [["Ag", "4i", 0.3153, 0, 0.8641], ["Ag", "8j", 0.1863, 0.3603, 0.6355], ["Au", "2a", 0, 0, 0], ["Au", "4g", 0, 0.2736, 0], ["Au", "4h", 0, 0.1339, 0.5]], "relaxed_in": "r²SCAN", "starting_structure": "a calculated one from the Alexandria database"}, "ground_state": {"method": "r²SCAN", "program": "our DFT code", "energy_above_hull_meV_per_atom": 58, "magnetic_order": "none"}, "run_times": {"this_property": ["Our DFT code, r²SCAN single point with Bader charges (11 atoms, 490 k-points): 28 s on 16 vCPUs (Intel Xeon)."]}}